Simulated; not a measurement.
{"formula": "SrGeTeO6", "space_group": "P312", "property": "point defect", "of": {"defect": "Ge on Te's site"}, "method": {"name": "HSE06 supercell at one k-point, with the atoms held where r²SCAN left them after a search in PBEsol, and corrected for its size", "program": "VASP 6.6.1, with our DFT code for the band gap and the permittivities, and pydefect 0.10.1 for the correction", "known_error": "This sort of defect wasn't checked systematically, but donors' levels deeper than 0.1 eV were 0.3 eV from measured ones on average, and anion vacancies' 0.5 eV; it binds localised holes less deeply than our study in r²SCAN, by up to 2 eV in the widest gaps."}, "notes": ["Charges from +2 to −2 were calculated, in a supercell of 72 atoms whose images lie 10.2 Å apart. There, at one mean-value k-point, away from Γ, VASP relaxed 18 defect structures with PBEsol, and then, with r²SCAN, the best at each charge that the defect held. A relaxation stops, often at its first step in the second functional, once it is predicted to gain under 4 meV more in the first or 8 meV in the second, and that gain is counted. One that runs out of steps may have up to 50 meV left. The size correction (after Kumagai and Oba) uses a static permittivity of 6.9 to 10.1 by axis.", "VASP then ran HSE06 on four of the defect's structures and on the perfect cell, with the atoms held. Those are the states that were stable in r²SCAN or might become so, and the hybrid hasn't tested any other charge. The valence-band top is the perfect cell's highest level, moved by r²SCAN's step from its k-point to the true top, and the gap of 5.1 eV is HSE06's by our DFT code. These values leave out spin–orbit coupling, which hardly changes the ground state's gap.", "Each charge's spin was chosen at a k-point that splits degenerate levels, and in PBEsol unless another came close there, so a higher one may be the true one. Only the nearest neighbours are listed, so longer bonds may be left out.", "The remaining notes are on the crystal's structure and ground state.", "The gap in r²SCAN is typically 20 to 30% too narrow, by our tests."], "caution": "Some of these results are doubtful; see the notes after them.", "structure": {"cell": {"a": 5.079, "c": 5.442}, "sites": [["Sr", "1a", 0, 0, 0], ["Ge", "1d", "1/3", "2/3", 0.5], ["Te", "1f", "2/3", "1/3", 0.5], ["O", "6l", 0.004, 0.3823, 0.6977]], "relaxed_in": "r²SCAN", "starting_structure": "a measured one from the Crystallography Open Database"}, "values": {"host_band_gap_eV": 5.13, "stable_charges": null, "transition_levels": [{"charges": "+1/-1", "above_valence_band_eV": null, "below_conduction_band_eV": null}, {"charges": "-1/-2", "above_valence_band_eV": 2.32, "below_conduction_band_eV": 2.81}]}, "ground_state": {"method": "r²SCAN", "program": "our DFT code", "energy_above_hull_meV_per_atom": 0, "magnetic_order": "none"}, "notes_on_the_results": {"notes": ["The study in r²SCAN has these doubts. At a charge of +1, but for the move of the valence-band top to HSE06's, holes are bound hardly more deeply than in the perfect crystal, if at all, and may lie on the host. So that charge isn't counted. At a charge of 0 the second hole comes out 1.74 eV less deep than the first, but from plain r²SCAN, which tends to spread such carriers. So that charge may well lie lower, and its energy and levels aren't settled. By this method a hole also traps itself in the perfect crystal, by 0.89 eV, so no more than the rest of its depth binds it to the defect. Whether a charge more positive than 0 is stable isn't known, since that turns on an energy that this method can't give. The hybrid ran only on its structures, so a level beside a charge of +1 and 0 isn't settled here either.", "As the Fermi level rises through the gap, the defect's charge seems to go from +1 to −1, then −2. (+1/−1) isn't settled, and came out 1.18 eV above the valence-band top and 3.95 eV below the conduction-band bottom. It takes more than one electron at once, but there the charge 0 lies 0.01 eV higher, so near that a negative U isn't shown. (−1/−2) lies 2.32 eV above the valence-band top and 2.81 eV below the conduction-band bottom.", "Counting from the valence-band top, the study from r²SCAN's energies, in the same gap, has (+1/0) at 1.15 eV; (0/−1) unsettled at 1.19 eV; (−1/−2) at 2.93 eV. That study's energy at a charge of −1 isn't plain r²SCAN's, whose self-interaction tends to spread a carrier. The trapped hole's energy is taken from its orbital, as calculated in the same structure without that carrier. Not all of that study's levels are settled.", "At a charge of −2, it has 6 O at 1.91 Å, where Te had 6 O at 1.93 Å. At a charge of −1, with one unpaired electron and 79% of the atoms' spin on one O, it has 6 O at 1.86 to 2.03 Å, where Te had 6 O at 1.93 Å. At a charge of +1, with three unpaired electrons and 91% of the atoms' spin on six O, it has 6 O at 1.88 Å, where Te had 6 O at 1.93 Å.", "At a charge of 0, HSE06 leaves a force of 0.8 eV/Å, net of any in the perfect cell, on an atom of a localised state that misses being stable by 0.01 eV, so that state might gain up to some tenths of an eV by relaxing. With self-interaction taken out, the study in r²SCAN traps a hole 2.93 eV from the valence-band top, at a charge of −1. Methods can differ by half an eV or more on such a carrier, even on one structure.", "HSE06 often makes so wide a gap too narrow, by a few tenths of an eV or, in the widest, by over 2 eV, so levels may lie further from one edge or both than is given, and one just inside the true gap may be missed."]}, "run_times": {"this_property": ["Our DFT code, r²SCAN single point (9 atoms, 81 k-points): 11 s on 4 vCPUs (AMD EPYC).", "Our DFT code, HSE06 single point with band energies (9 atoms, 4×4×4 k-mesh, bands at 1 k-point): 19 s on 16 vCPUs (AMD EPYC).", "Our DFT code, r²SCAN single point with band energies (9 atoms, 6×6×6 k-mesh, bands at 4 k-points): 11 s on 4 vCPUs (AMD EPYC).", "Our DFT code, r²SCAN DFPT Γ-point phonons, permittivity and Born charges with their ground state (9 atoms, 81 k-points, further k-points of its own for the field's response): 14 s on 16 vCPUs (AMD EPYC).", "pydefect, finite-size charge corrections, 28 runs: 1 to 4 s each on 4 vCPUs, summing to 71 s.", "Its runs, timed or not, include those on the perfect crystal, and the semilocal search for the defect's structures."]}}